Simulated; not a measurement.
{"formula": "Nb5Se4", "space_group": "I4/m", "property": "surface energy and work function", "of": {"face": "(1 0 0)", "termination": "Se, with Nb at 0.85 Å beneath it as cut"}, "method": {"name": "r²SCAN on a slab", "program": "dft", "known_error": "In our r²SCAN tests, work functions were 0.2 eV too low on average and up to 0.7 (37 faces of 16 crystals), and five elements' mean surface energies within 21% of measurement; compounds' are untested."}, "notes": ["The surface stress is rough: in our test on one face of a metal, it went from 0.8 to 1.9 N/m with the mesh and the thickness.", "The cut isn't flat, but goes round some atoms.", "The cut breaks 11.7 Nb–Nb (3.20 Å) and 11.7 Nb–Se (2.61 Å) bonds per nm², for the two new faces together.", "The slab is bare and stoichiometric. A learned potential (PET-OMat) chose its cut and starting positions, from which r²SCAN relaxed it. A reconstruction may have been missed, and no other thickness was tried."], "values": {"surface_energy_J_per_m2": 0.65, "work_function_eV": 4.03, "tensile_surface_stress_averaged_over_directions_N_per_m": 0.4, "outer_atoms_move_out_from_slab_middle_A": {"Se": 0.41}}, "structure": {"cell": {"a": 9.943, "c": 3.45}, "sites": [["Nb", "2a", 0, 0, 0], ["Nb", "8h", 0.3048, 0.3737, 0], ["Se", "8h", 0.0589, 0.2809, 0]], "relaxed_in": "r²SCAN", "starting_structure": "a calculated one from the Materials Project", "slab": {"atoms": 27, "thickness_A": 14.9, "surface_cell": {"a": 3.45, "b": 9.94, "gamma": 90.0}}}, "ground_state": {"method": "r²SCAN", "program": "dft", "energy_above_hull_meV_per_atom": 12, "magnetic_order": "none"}, "notes_on_the_results": {"notes": ["Relaxing forms new Nb–Nb bonds of 2.51 Å in place of severed ones."]}, "run_times": {"this_property": ["The learned potential PET-OMat, screening and relaxations of candidate slabs, 3 runs (at most 112 atoms): from 46 s (1 face) to 2.8 min (14 faces) on 16 vCPUs (AMD EPYC), summing to 4.4 min.", "r²SCAN relaxation in a fixed cell, 3 runs (cell with vacuum): from 65 s (18 atoms, 55 k-points, 7 steps) to 14 min (36 atoms, 33 k-points, 7 steps) on 16 vCPUs (AMD EPYC), summing to 19 min.", "r²SCAN single point, 6 runs: from 20 s (9 atoms, 1,344 k-points) to 76 s (36 atoms, 64 k-points, cell with vacuum) on 16 vCPUs (AMD EPYC), summing to 4.8 min.", "Together these used 7.5 vCPU-hours.", "These runs were for 3 cuts of its faces together."]}}